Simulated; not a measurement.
{"formula": "La6MnSn2S14", "space_group": "P3", "property": "dielectric response", "method": {"name": "r²SCAN finite displacements for the vibrations and the Born charges, by forces and Berry phases, and PBEsol+U (U = 3.9 eV on Mn) perturbation theory for the electronic permittivity, at 0 K, in its magnetic order", "program": "dft", "known_error": "In our tests on magnetic insulators, nearly all with a U, PBEsol's electronic permittivity on its own structures was typically 17% above the measured one (17 crystals, whose mean errors ran from 5 to 40%), and in CrN, where it stood in as it does here, both permittivities were about 35% above those of one measured film."}, "notes": ["The indices and the reflectance, at normal incidence, hold well below the gap and above the vibrations, and the polarisability is by Clausius and Mossotti's relation. A single permittivity is a mean over directions, and the single index and the reflectance follow from the mean electronic permittivity. The principal indices are listed lowest first, and the birefringence is their spread.", "Tensors have x along a and y in the plane of a and b, and a Born tensor is that of the atom at its site's listed position, with a row for each direction of the field. An element's sites are numbered in the structure's order.", "The listed frequencies are harmonic, at Γ and transverse, with each degenerate set given once. Stability away from Γ wasn't calculated.", "The static permittivity is for a cell that keeps its shape, so it leaves out any part from a piezoelectric strain.", "The values leave out spin–orbit coupling.", "The remaining notes are on the crystal's structure and ground state.", "r²SCAN can choose the wrong magnetic order, or give one to a crystal that really has none."], "caution": "Some of these results are doubtful; see the notes after them.", "structure": {"cell": {"a": 10.364, "c": 6.05}, "sites": [["La", "3d", 0.1338, 0.3559, 0], ["La", "3d", 0.3573, 0.2248, 0.4958], ["Mn", "1a", 0, 0, 0.7218], ["Sn", "1b", "1/3", "2/3", 0.578], ["Sn", "1c", "2/3", "1/3", 0.0703], ["S", "1b", "1/3", "2/3", 0.189], ["S", "1c", "2/3", "1/3", 0.6821], ["S", "3d", 0.0921, 0.2451, 0.4837], ["S", "3d", 0.092, 0.5755, 0.7423], ["S", "3d", 0.2443, 0.15, 0.9537], ["S", "3d", 0.5145, 0.0924, 0.236]], "relaxed_in": "r²SCAN", "starting_structure": "a guess, made by putting other elements into another crystal's structure, and relaxing or resizing it with learned potentials"}, "values": {"static_permittivity": 19.5, "electronic_permittivity": 7.5, "ionic_permittivity": 12.0, "refractive_index": 2.74, "principal_refractive_indices": [2.731, 2.731, 2.751], "birefringence": 0.02, "reflectance_below_the_gap": 0.216, "electronic_polarisability_Å3_per_formula_unit": 91.9, "static_permittivity_tensor": [[17.0, 0, 0], [0, 17.0, 0], [0, 0, 24.7]], "electronic_permittivity_tensor": [[7.46, 0, 0], [0, 7.46, 0], [0, 0, 7.57]], "born_charges_e": [{"site": "La1", "mean": 4.27, "tensor": [[3.85, -0.12, -0.36], [0, 5.0, -0.4], [-0.26, 0.36, 3.96]]}, {"site": "La2", "mean": 4.22, "tensor": [[4.67, 0.47, -0.73], [0.62, 4.2, -0.02], [-0.38, 0.01, 3.79]]}, {"site": "Mn", "mean": 2.22, "tensor": [[2.27, -0.06, 0], [0.06, 2.27, 0], [0, 0, 2.13]]}, {"site": "Sn1", "mean": 3.23, "tensor": [[3.08, 0.15, 0], [-0.15, 3.08, 0], [0, 0, 3.54]]}, {"site": "Sn2", "mean": 3.26, "tensor": [[3.09, 0.14, 0], [-0.14, 3.09, 0], [0, 0, 3.59]]}, {"site": "S1", "mean": -2.26, "tensor": [[-2.07, -0.06, 0], [0.06, -2.07, 0], [0, 0, -2.64]]}, {"site": "S2", "mean": -2.21, "tensor": [[-2.06, -0.03, 0], [0.03, -2.06, 0], [0, 0, -2.5]]}, {"site": "S3", "mean": -2.72, "tensor": [[-3.35, -0.13, -0.15], [-0.31, -2.04, 0.49], [-0.05, 0.48, -2.78]]}, {"site": "S4", "mean": -2.22, "tensor": [[-2.58, 0.19, -0.21], [0.28, -2.33, 0.17], [-0.35, 0.08, -1.76]]}, {"site": "S5", "mean": -2.68, "tensor": [[-2.49, 0.74, -0.18], [0.61, -2.83, -0.06], [-0.18, -0.11, -2.71]]}, {"site": "S6", "mean": -2.28, "tensor": [[-2.64, -0.27, -0.24], [-0.22, -2.34, -0.12], [-0.27, -0.27, -1.87]]}], "infrared_active_frequencies_cm-1": [48, 68, 73, 76, 78, 78, 89, 94, 94, 103, 109, 113, 119, 130, 133, 145, 147, 154, 158, 169, 175, 178, 180, 185, 187, 194, 197, 200, 205, 217, 230, 236, 238, 239, 245, 264, 284, 293, 342, 342, 344, 354, 391, 394], "permittivity_that_each_adds": [0.91, 0.01, 0.03, 0.04, 0.01, 0.53, 0.06, 0.31, 0.0, 0.1, 0.01, 0.06, 2.5, 0.81, 0.05, 0.53, 0.07, 0.8, 0.0, 2.02, 0.0, 0.08, 0.12, 0.03, 0.06, 0.34, 0.12, 0.04, 0.29, 0.43, 0.02, 0.76, 0.0, 0.36, 0.02, 0.0, 0.01, 0.26, 0.17, 0.0, 0.0, 0.0, 0.05, 0.04], "other_optical_frequencies_cm-1": [], "highest_polar_longitudinal_frequency_cm-1": 402}, "ground_state": {"method": "r²SCAN", "program": "dft", "energy_above_hull_meV_per_atom": 0, "magnetic_order": "ferromagnetic", "kind_of_order_is_decided_in_this_method": false}, "notes_on_the_results": {"notes": ["Those differ slightly, which adds to the error of any difference between the runs, and can by itself fail a check.", "Perturbation theory here doesn't take r²SCAN with spin, so the electronic permittivity is PBEsol+U's, on the same structure. HSE06 gave no electronic permittivity. The response to a field didn't converge with the k-points of our usual mesh, and no finer one was run. So PBEsol stood in for HSE06, with a U of 3.9 eV on Mn. In our tests PBEsol+U's value was 8 to 34% above HSE06's in seven magnets, and 81% in one with a narrow gap, so it doesn't compare well with another crystal's in HSE06.", "Of the 12.0 that the ions add to the mean permittivity, 2.50 comes from the vibration at 119 cm⁻¹ (kinetic energy 43% S, 37% La and 16% Sn) and 2.02 from that at 169 cm⁻¹ (55% S, 34% Mn and 10% La). The lowest vibration that adds 0.1 or more is at 48 cm⁻¹ (81% La and 18% S), and adds 0.91. The polar vibrations' mean frequency, weighted by what each adds and taken over inverse squares, is 111 cm⁻¹.", "The lowest optical vibration's kinetic energy is 81% La and 18% S, and the highest one's 82% S and 18% Sn.", "For comparison, the crystal was relaxed again and calculated wholly in PBEsol, with a U of 3.9 eV on Mn. Its volume there is 4.3% smaller. Its gap on the k-mesh is then 1.80 eV. That gives a mean electronic permittivity of 7.83 and a static one of 18.5, with the lowest vibration at 51 cm⁻¹. That relaxation, and any run in PBEsol with phonons or Berry phases, count in this record's times, but not in its values.", "A separate calculation in HSE06, on the structure that is given, and free to go on to a finer k-mesh, gave a mean electronic permittivity of 6.27.", "The remaining notes are on the crystal's structure and ground state.", "The magnetic order is undecided, since the lowest states are too close to rank with confidence.", "The gap depends on the order: in r²SCAN and on the same k-points, another state, with opposed spins and no net moment, has a gap that is 0.14 eV wider.", "Without a U, the gap in r²SCAN of a compound with moments on an open d shell can be several times too narrow."]}, "run_times": {"this_property": ["r²SCAN finite-difference Γ-point phonons with their ground state (23 atoms, 36 k-points, spin-polarised): 9.8 min on 16 vCPUs (AMD EPYC).", "r²SCAN single point with Berry-phase polarisation, 47 runs (23 atoms, 45 k-points, spin-polarised): 20 to 93 s each on 16 vCPUs, summing to 30 min.", "HSE06 single point (23 atoms, 9 k-points, spin-polarised): 60 s on 16 vCPUs (AMD EPYC).", "HSE06 DFPT permittivity and Born charges with their ground state (23 atoms, 9 k-points, spin-polarised): 24 min on 32 vCPUs (AMD EPYC).", "PBEsol+U single point (23 atoms, 24 k-points, spin-polarised): 19 s on 4 vCPUs (AMD EPYC).", "PBEsol+U single point, 2 runs (23 atoms, spin-polarised): 17 s (72 k-points) and 27 s (112 k-points) on 16 vCPUs (AMD EPYC).", "PBEsol+U single point with band energies, 7 runs (23 atoms, spin-polarised): from 28 s (112 k-points, bands at 10 k-points) to 47 s (112 k-points, bands at 33 k-points) on 16 vCPUs (AMD EPYC), summing to 4.6 min.", "PBEsol+U DFPT permittivity and Born charges with their ground state (23 atoms, 9 k-points, spin-polarised): 1.7 min on 16 vCPUs (AMD EPYC).", "PBEsol+U DFPT permittivity and Born charges with their ground state (23 atoms, 36 k-points, further k-points of its own for the field's response, spin-polarised): 2.1 min on 16 vCPUs (AMD EPYC).", "PBEsol+U relaxation (23 atoms, 24 k-points, spin-polarised, 6 steps): 19 s on 16 vCPUs (AMD EPYC).", "PBEsol+U DFPT Γ-point phonons, permittivity and Born charges with their ground state (23 atoms, 36 k-points, further k-points of its own for the field's response, spin-polarised): 4.2 min on 16 vCPUs (AMD EPYC).", "Together these used 27 vCPU-hours."]}}